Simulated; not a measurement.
{"formula": "Cs2CdSnO4", "space_group": "I-4", "property": "relaxed structure and formation energy", "method": {"name": "r²SCAN", "program": "dft", "known_error": "On oxides and halides in our tests, it missed measured formation enthalpies by 0.07 eV per atom and volumes by 1% on average. Its competing phases and elements may have used any of our builds. Put on one zero, their energies agreed within 0.13 meV per atom in nine of ten, but about one magnetic run in fifty ended in another state."}, "notes": ["A learned potential took the relaxation's first steps, and DFT finished it. No distortion of lower symmetry was looked for, except any that an order of spins or orbitals brings, so the crystal may be unstable against one.", "The values with spin–orbit coupling rest on a further run, with no atom moved. All the others leave it out.", "The hull is built from a list of measured and predicted phases of these elements, in the same method. Most of those were relaxed by a learned potential and then loosely by DFT, which in a few left the potential's cell as it was.", "A label such as Cs1 counts that element's sites, in the structure's order.", "The formation energy is relative to bcc Cs, hcp Cd, grey Sn and O₂ molecules.", "Our list of phases has no other structure of this formula, so none was compared.", "The gap of an oxide of Zn, Cd, In or tetravalent Sn in r²SCAN is often half the real one."], "values": {"formation_energy_eV_per_atom": -1.579, "energy_above_hull_meV_per_atom": 49, "cohesive_energy_eV_per_atom": 3.71, "band_gap_eV": 2.46, "gap_is_direct": true, "least_direct_gap_eV": 2.46, "density_g_per_cm3": 5.5, "volume_Å3_per_atom": 21.18, "magnetic_order": "none", "formation_energy_with_spin_orbit_eV_per_atom": -1.577, "band_gap_with_spin_orbit_eV": 2.46, "least_direct_gap_with_spin_orbit_eV": 2.46, "dimensions_of_bonding": 3, "is_polar": false, "nearest_neighbours_Å": {"Sn–O": 1.96, "Cd–O": 2.18, "Cs–O": 2.98}, "neighbours": {"Cs1": "8 O (4 at 2.98 and 4 at 3.66 Å) [4 more O at 4.39 Å]", "Cs2": "8 O (4 at 3.13 and 4 at 3.52 Å)", "Cd": "4 O at 2.18 Å [CdO₄ tetrahedron, angles 103 to 124°]", "Sn": "4 O at 1.96 Å [SnO₄ tetrahedron, angles 106 to 116°]", "O": "1 Sn at 1.96 Å, 1 Cd at 2.18 Å (Sn–O–Cd 133°) and 4 Cs (2 at 2.98 to 3.13 and 2 at 3.52 to 3.66 Å)"}, "shortest_distances_of_other_pairs_Å": {"Cs–Cs": 3.81, "Cs–Cd": 3.81, "Cs–Sn": 3.81, "Cd–Sn": 3.81}, "lowest_mixture_of_other_formulas": [{"formula": "Cs2SnO3", "space_group": "Cmcm", "share_of_atoms": 0.75, "formation_energy_eV_per_atom": -1.752, "structure_is_from": "the Materials Project"}, {"formula": "CdO", "space_group": "Fm-3m", "share_of_atoms": 0.25, "formation_energy_eV_per_atom": -1.257, "structure_is_from": "the Materials Project"}], "energy_above_that_mixture_meV_per_atom": 49}, "structure": {"cell": {"a": 6.394, "c": 8.29}, "sites": [["Cs", "2a", 0, 0, 0], ["Cs", "2c", 0, 0.5, 0.25], ["Cd", "2b", 0, 0, 0.5], ["Sn", "2d", 0, 0.5, 0.75], ["O", "8g", 0.1275, 0.2726, 0.6245]], "relaxed_in": "r²SCAN", "before_relaxation": {"source": "a calculated one, made by putting other elements into a structure from the Materials Project or the Crystallography Open Database and relaxing it with the learned potential PET-OMat", "space_group": "I-4", "cell": {"a": 6.431, "c": 8.604}, "sites": [["Cs", "2a", 0, 0, 0], ["Cs", "2c", 0, 0.5, 0.25], ["Cd", "2b", 0, 0, 0.5], ["Sn", "2d", 0, 0.5, 0.75], ["O", "8g", 0.1297, 0.2722, 0.6261]]}}, "notes_on_the_results": {"notes": ["Through its 4 O, Cd shares corners with 4 Sn. Through its 4 O, Sn shares corners with 4 Cd. That count leaves out Cs.", "No moments survive from a start with parallel spins.", "The band gap is direct, at Γ."]}, "run_times": {"relaxation_and_ground_state": ["r²SCAN single point, 3 runs (8 atoms): from 6 s (45 k-points) to 8 s (6×6×6 k-mesh) on 4 vCPUs (Intel Xeon 6975P-C), summing to 21 s.", "r²SCAN relaxation (8 atoms, 4×4×4 k-mesh, 4 steps): 6 s on 4 vCPUs (Intel Xeon 6975P-C).", "r²SCAN single point with band energies, 2 runs (8 atoms, 4×4×4 k-mesh): 3 s (bands at 3 k-points) and 12 s (bands at 75 k-points) on 4 vCPUs.", "r²SCAN+SOC single point with band energies (8 atoms, 45 k-points, bands at 9 k-points): 12 s on 4 vCPUs (Intel Xeon 6975P-C).", "Together these used 3.6 vCPU-minutes."]}}